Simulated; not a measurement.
{"formula": "Rb2CaCd2S4", "space_group": "C2/m", "property": "orbital make-up of the electronic states", "method": {"name": "r²SCAN+rVV10, with Löwdin's projections of the states", "program": "our DFT code", "known_error": "In our tests on 61 crystals, our DFT code and VASP agreed within 0.05 eV on a centre and 1 point on a share nine times in ten, but another choice of orbitals often changes a share by 10 to 60% of itself, and typically moves a centre by 0.1 eV, or by 0.3 for an early metal's d and 0.7 for a metal's p."}, "notes": ["Our DFT code projects the states on free atoms' orbitals, made orthogonal by Löwdin's method, and our own script averages over energy, so counts and shares are approximate.", "A shell's centre is the mean energy of the middle 80% of its filled states, over all its element's atoms, and its marks are the means around their 10% and 90% points. Its count includes its share of the bonds, so a formally empty shell has one too.", "In our tests against measurement (in arXiv:1505.05245 and arXiv:2007.11150), r²SCAN put the d states of Zn and Cd 1.6 to 3.2 eV too high.", "Energies are from the valence-band top, and states are counted down to −17 eV. A shell may have gaps between its marks, so its centre is a mean and needn't be a level. Weight in a distant band can pull a mark far out, and the centre too.", "The shares of the highest filled and the lowest empty state are means over any states that are degenerate with them. Those within 0.3 eV can differ, since a flatter band nearby can outweigh that state.", "The empty d shell of Ca is projected on for the shares, and not for the counts.", "The d shell of Ca is wide enough to take in part of the neighbours' states, so its weight in the filled states can be too high.", "These states are calculated without spin–orbit coupling, which would split Rb 4p.", "The remaining notes are on the crystal's structure and ground state.", "The gap in r²SCAN+rVV10 is typically 20 to 30% too narrow, by our tests."], "caution": "Some of these results are doubtful; see the notes after them.", "structure": {"cell": {"a": 15.725, "b": 4.163, "c": 7.796, "beta": 108.69}, "sites": [["Rb", "4i", 0.1239, 0, 0.5432], ["Ca", "2a", 0, 0, 0], ["Cd", "4i", 0.3312, 0, 0.0198], ["S", "4i", 0.206, 0, 0.1838], ["S", "4i", 0.4845, 0, 0.2349]], "relaxed_in": "r²SCAN+rVV10", "starting_structure": "a calculated one from the Alexandria database"}, "values": {"filled_shells": {"Rb 4p": {"electrons_per_atom": 6.0, "centre_eV": -10.43, "lower_mark_eV": -10.8, "upper_mark_eV": -10.3}, "Cd 4d": {"electrons_per_atom": 10.0, "centre_eV": -7.93, "lower_mark_eV": -8.3, "upper_mark_eV": -7.6}, "S 3p": {"electrons_per_atom": 5.3, "centre_eV": -1.62, "lower_mark_eV": -3.7, "upper_mark_eV": -0.6}}, "shares_within_0.3_eV_of_the_valence_band_top_percent": {"S 3p": 95, "Ca 3d": 1, "Cd 4d": 1, "the rest": 3}, "shares_within_0.3_eV_of_the_conduction_band_bottom_percent": {"S 3p": 18, "Ca 3d": 2, "the rest": 80}, "shares_of_the_highest_filled_state_percent": {"S 3p": 96, "Cd 4d": 1, "the rest": 3}, "shares_of_the_lowest_empty_state_percent": {"S 3p": 13, "Ca 3d": 2, "the rest": 84}}, "ground_state": {"method": "r²SCAN+rVV10", "program": "our DFT code", "energy_above_hull_meV_per_atom": 16, "magnetic_order": "none"}, "notes_on_the_results": {"notes": ["The highest energy at which Rb 4p holds most of the states is −10.27 eV, and the next band begins 1.95 eV above that.", "The rest of the states lies in shells that aren't named, such as most elements' outer s, or in no orbital, as between the atoms. At the conduction-band bottom it is so large that the named shells are a poor description. Most metals' empty p shells aren't projected on, so their neighbours' counts and shares take in part of that weight."]}, "run_times": {"this_property": ["Our DFT code, r²SCAN+rVV10 single point with density of states, 2 runs (9 atoms, 144 k-points, 1,568-point k-mesh for the density of states): 49 to 57 s each on 16 vCPUs (Intel Xeon).", "Of these, the runs added for the analysis of the shells (methods run: r²SCAN+rVV10) used 15 vCPU-minutes.", "Of these, the runs added for the analysis of the band edges (methods run: r²SCAN+rVV10) used 13 vCPU-minutes.", "A calculation may also rest on runs that weren't added for it."]}}